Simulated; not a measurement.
{"formula": "MgSeO4", "space_group": "Cmcm", "property": "point defect", "of": {"defect": "O vacancy", "site": ["O", "8f", 0, 0.2444, 0.0406]}, "method": {"name": "r²SCAN supercell at one k-point, searched from several starting structures in PBEsol, corrected for its size, and set against HSE06's band edges", "program": "VASP 6.6.1, with our DFT code for the band edges and the permittivity, and pydefect 0.10.1 for the correction", "known_error": "Seven anion vacancies' levels were 0.6 eV from measured ones on average; formation energies were 0.5 eV off for Schottky and Frenkel pairs, nearly all in halides, and a like calculation of neutral oxygen vacancies was 0.8 eV off."}, "notes": ["Charges from +2 to 0 were calculated, in a supercell of 96 atoms whose images lie 10.9 Å apart. There, at one mean-value k-point, away from Γ, VASP relaxed five defect structures with PBEsol, and then, with r²SCAN, the best at each charge that the defect held. A relaxation stops, often at its first step in the second functional, once it is predicted to gain under 4 meV more in the first or 8 meV in the second, and that gain is counted. One that runs out of steps may have up to 50 meV left. The size correction (after Kumagai and Oba) uses a static permittivity of 5.5 to 9.4 by axis. Of two sites it is on the one that is lowest at a charge of +2, by 0.59 eV in PBEsol. Its other charges were started only there, and on another site its levels may differ.", "The remaining notes are on the crystal's structure and ground state.", "The gap in r²SCAN is typically 20 to 30% too narrow, by our tests."], "caution": "Some of these results are doubtful; see the notes after them.", "structure": {"cell": {"a": 5.441, "b": 8.197, "c": 6.504}, "sites": [["Mg", "4a", 0, 0, 0], ["Se", "4c", 0, 0.3517, 0.25], ["O", "8f", 0, 0.2444, 0.0406], ["O", "8g", 0.2472, 0.4717, 0.25]], "relaxed_in": "r²SCAN", "starting_structure": "a calculated one from the Materials Project"}, "values": {"host_band_gap_eV": 5.34, "stable_charges": [1, 0], "further_charges_may_be_stable": true, "transition_levels": [{"charges": "+1/0", "above_valence_band_eV": 0.93, "below_conduction_band_eV": 4.41}], "formation_energy_with_fermi_level_at_valence_band_top_eV": {"+1": -0.46, "0": 0.47}, "formation_energy_with_fermi_level_in_mid_gap_eV": 0.47, "growth_for_these_energies": {"chemical_potentials_from_elements_at_0_K_eV": {"O": -0.45}, "in_equilibrium_with": ["solid MgSeO₃ (structure by analogy)"]}, "unpaired_electrons": {"+1": 1, "0": 0}, "capture_of_a_carrier": {"charge_before": 1, "captures": "electron", "zero_phonon_line_eV": 4.41, "relaxation_energy_eV": 1.16, "mean_phonon_energy_meV": 71, "huang_rhys_factor": 16.3, "classical_barrier_to_nonradiative_capture_eV": 2.27, "emission_peak_if_radiative_eV": 3.25, "emission_width_at_300_K_eV": 0.72}}, "ground_state": {"method": "r²SCAN", "program": "our DFT code", "energy_above_hull_meV_per_atom": 0, "magnetic_order": "none"}, "notes_on_the_results": {"notes": ["Aligned by the mean electrostatic potential, HSE06's valence-band top lies 0.88 eV below r²SCAN's, and its conduction-band bottom 0.48 eV above r²SCAN's, whose gap is 3.99 eV with the supercell's settings. Unless it is said below, a deep level stays put while those edges move, so its depth changes by that edge's shift.", "At a charge of +1, with one unpaired electron and 63% of the atoms' spin on one O, its nearest Se (at first 1.62 Å away) moves about 0.2 Å inwards. At a charge of 0, its nearest Se (at first 1.62 Å away) moves about 0.2 Å inwards.", "By these energies the crystal can't form from O₂ at 1000 K and 1 bar (−1.10 eV for O), so the growth that needs the least of that gas is taken, whether or not it is the best.", "At a charge of +1 the defect can capture an electron from the conduction-band bottom, which frees 4.41 eV. The atoms then move, by 1.9 amu^½ Å in mass-weighted distance, and give 1.16 eV to phonons, so the emission peaks at 3.25 eV. Of that relaxation, 0.34 eV is the correction for the cell's size, mostly for the ions' polarisation beyond it. The motion and its forces are only those within the cell. By the forces that set off that motion, the phonons' mean energy is 71 meV, and so the Huang–Rhys factor is 16. That makes the band 0.68 eV wide at half its height in the cold, and 0.72 eV at 300 K. The two states' parabolas cross 2.3 eV up, which is the classical barrier to capture without light. Any error in HSE06's gap passes into these energies. Stiff modes rule the phonons' mean energy, so the Huang–Rhys factor is a lower bound. The electron is taken from its band's edge, though by this method it first traps itself in this crystal, by 0.80 eV, which would lower the zero-phonon line by as much. In our tests in GaN, this method's emission peaks were 0.15 to 0.9 eV too low.", "No run was made at a negative charge, since the search stops where PBEsol shows no level of the defect's own for more electrons, so such a state isn't ruled out.", "At a charge of +2, the Se that has lost its O may regain a fourth bond by sharing an anion from nearby. Two thirds of such vacancies relaxed to that form in our runs, but no starting structure had it, and this one may have missed it. Of eight that missed it and were repeated in a larger supercell, two reached it there, in zircon-type YVO₄ and ScVO₄, and their energies fell by 1.7 and 1.0 eV. So here the energy at +2 may be too high, and a level too low or missing.", "With the Fermi level less than 0.46 eV above the valence-band top its energy is below zero, so it would form until it had pushed the Fermi level back.", "HSE06 often makes so wide a gap too narrow, by a few tenths of an eV or, in the widest, by over 2 eV, so levels may lie further from one edge or both than is given, and one just inside the true gap may be missed. The edges' error also passes into the formation energies of charged states, and of those with a shallow or localised carrier."]}, "run_times": {"this_property": ["Our DFT code, r²SCAN single point (12 atoms, 60 k-points): 7 s on 4 vCPUs (AMD EPYC).", "Our DFT code, HSE06 single point with band energies (12 atoms, 45 k-points, bands at 2 k-points): 25 s on 16 vCPUs (AMD EPYC).", "Our DFT code, r²SCAN single point with band energies (12 atoms, 180 k-points, bands at 4 k-points): 11 s on 4 vCPUs (AMD EPYC).", "Our DFT code, r²SCAN DFPT Γ-point phonons, permittivity and Born charges with their ground state (12 atoms, 60 k-points, further k-points of its own for the field's response): 22 s on 16 vCPUs (AMD EPYC).", "pydefect, finite-size charge corrections, 6 runs: 2 to 5 s each on 4 vCPUs, summing to 18 s.", "Its runs, timed or not, include those on the perfect crystal, and any on an element, but not those behind its hull of competing phases."]}}